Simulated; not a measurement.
{"formula": "Na2SrZnBi2", "space_group": "Pmc2_1", "property": "relaxed structure and formation energy", "method": {"name": "r²SCAN+rVV10", "program": "our DFT code"}, "notes": ["A learned potential took the relaxation's first steps, and DFT finished it. No distortion of lower symmetry was looked for, except any that an order of spins or orbitals brings, so the crystal may be unstable against one.", "The hull is built from a list of measured and predicted phases of these elements, in the same method. Most of those were relaxed by a learned potential and then loosely by DFT, which in a few left the potential's cell as it was.", "Without spin–orbit coupling, which lowers free atoms of Tl, Pb, Bi and Po, the cohesive energy is too high.", "A label such as Na1 counts that element's sites, in the structure's order.", "The formation energy is relative to bcc Na, fcc Sr (ferromagnetic in r²SCAN+rVV10, unlike the real metal; the moments lower that metal by about 8 meV per Sr atom), hcp Zn and rhombohedral Bi.", "Our list of phases has no other structure of this formula, so none was compared."], "caution": "Some of these results are doubtful; see the notes after them.", "structure": {"cell": {"a": 4.765, "b": 9.026, "c": 8.128}, "sites": [["Na", "2a", 0, 0.159, 0], ["Na", "2b", 0.5, 0.0772, 0.3253], ["Sr", "2a", 0, 0.4514, 0.3517], ["Zn", "2b", 0.5, 0.3228, 0.6996], ["Bi", "2a", 0, 0.1686, 0.618], ["Bi", "2b", 0.5, 0.3717, 0.0689]], "relaxed_in": "r²SCAN+rVV10", "before_relaxation": {"source": "a calculated one from the Alexandria database", "space_group": "Pmc2_1", "cell": {"a": 4.842, "b": 9.194, "c": 8.232}, "sites": [["Na", "2a", 0, 0.1592, 0], ["Na", "2b", 0.5, 0.0797, 0.3251], ["Sr", "2a", 0, 0.4523, 0.3512], ["Zn", "2b", 0.5, 0.323, 0.6986], ["Bi", "2a", 0, 0.1693, 0.6163], ["Bi", "2b", 0.5, 0.3725, 0.0685]]}}, "values": {"formation_energy_eV_per_atom": -0.61, "energy_above_hull_meV_per_atom": 0, "cohesive_energy_eV_per_atom": 2.44, "band_gap_eV": 0.0, "states_at_fermi_level_per_eV_per_atom": 0.005, "unenhanced_sommerfeld_coefficient_mJ_per_K2_per_mol_of_atoms": 0.011, "density_g_per_cm3": 5.86, "volume_Å3_per_atom": 29.13, "magnetic_order": "none", "formation_energy_with_spin_orbit_eV_per_atom": -0.596, "band_gap_with_spin_orbit_eV": 0.0, "states_at_fermi_level_with_spin_orbit_per_eV_per_atom": 0.008, "dimensions_of_bonding": 3, "is_polar": true, "nearest_neighbours_Å": {"Zn–Bi": 2.84, "Na–Bi": 3.11, "Sr–Bi": 3.35}, "neighbours": {"Na1": "4 Bi at 3.11 Å, 4 Na (2 at 3.50 and 2 at 3.63 Å), 2 Sr at 3.72 and 3.89 Å and 2 Zn at 3.72 Å", "Na2": "5 Bi (1 at 3.38, 2 at 3.47 and 2 at 3.67 Å), 4 Na (2 at 3.50 and 2 at 3.63 Å), 2 Zn at 3.75 and 3.76 Å and 2 Sr at 4.14 Å", "Sr": "5 Bi (1 at 3.35, 2 at 3.37 and 2 at 3.39 Å), 4 Zn (2 at 3.37 and 2 at 3.88 Å), 4 Na (1 at 3.72, 1 at 3.89 and 2 at 4.14 Å) and 2 Sr at 4.16 Å [1 more Bi at 3.92 Å]", "Zn": "4 Bi (2 at 2.84, 1 at 2.95 and 1 at 3.03 Å), 4 Sr (2 at 3.37 and 2 at 3.88 Å) and 4 Na (2 at 3.72, 1 at 3.75 and 1 at 3.76 Å)", "Bi1": "2 Zn at 2.84 Å, 6 Na (2 at 3.11, 2 at 3.47 and 2 at 3.67 Å) and 1 Sr at 3.35 Å [1 more Sr at 3.92 Å]", "Bi2": "2 Zn at 2.95 and 3.03 Å, 3 Na (2 at 3.11 and 1 at 3.38 Å) and 4 Sr (2 at 3.37 and 2 at 3.39 Å)"}, "lowest_mixture_of_other_formulas": [{"formula": "NaSrBi", "space_group": "P-62m", "share_of_atoms": 0.461, "formation_energy_eV_per_atom": -0.919, "structure_is_by_analogy": true}, {"formula": "NaBi", "space_group": "P4/mmm", "share_of_atoms": 0.359, "formation_energy_eV_per_atom": -0.387, "structure_is_from": "the Materials Project"}, {"formula": "Sr4Zn51", "space_group": "R-3", "share_of_atoms": 0.18, "formation_energy_eV_per_atom": -0.218, "structure_is_from": "the Materials Project"}], "energy_above_that_mixture_meV_per_atom": -8}, "notes_on_the_results": {"notes": ["The values with spin–orbit coupling rest on a further run, with no atom moved. All the others leave it out. In our tests on six compounds, our DFT code and VASP differed by 0.01 eV per atom on average in the coupling's effect on the formation energy. The coupling's change in the states at the Fermi level is only rough, above all near a band's edge, since its tetrahedra aren't corrected for the bands' curvature. The states vary steeply with energy near the Fermi level, so their average can be far from the density at that level itself.", "The states at the Fermi level are averaged over about 0.1 eV. The mesh of k-points doesn't resolve so few, so they and the Sommerfeld coefficient are only rough.", "The relaxed crystal is itself among the listed phases, one from Alexandria.", "No moments survive from a start with parallel spins.", "Any gap is under 0.05 eV, as the valence and conduction bands touch or nearly do. They are at most 0.01 eV apart.", "With spin–orbit coupling it has no gap, as the valence and conduction bands touch. Without it there is none, as they touch.", "Its bands, in r²SCAN+rVV10, touch or overlap only slightly, and that functional can close a real gap."], "on_the_method": {"known_error": "On compounds with a large volume per atom in our tests, it missed measured formation enthalpies by 0.06 eV per atom and volumes by 1.7% on average. Its competing phases and elements may have used any of our builds. Put on one zero, their energies agreed within 0.13 meV per atom in nine of ten, but about one magnetic run in fifty ended in another state."}}, "run_times": {"relaxation_and_ground_state": ["The learned potential PET-MAD, first guess at the structure, which DFT may not use (12 atoms): 7 s on 4 vCPUs (AMD EPYC).", "Our DFT code, r²SCAN+rVV10 single point, 2 runs (12 atoms): 22 s (90 k-points, light settings) and 30 s (45 k-points, spin-polarised) on 4 vCPUs (Intel Xeon).", "Our DFT code, r²SCAN+rVV10 single point, 2 runs (12 atoms): 8 s (270 k-points) and 18 s (90 k-points, spin-polarised, light settings) on 16 vCPUs.", "Our DFT code, r²SCAN+rVV10 relaxation (12 atoms, 108 k-points, 5 steps): 19 s on 16 vCPUs (Intel Xeon).", "Our DFT code, r²SCAN+rVV10 single point with band energies, 4 runs (12 atoms, 144 k-points): from 17 s (bands at 18 k-points) to 28 s (bands at 138 k-points) on 16 vCPUs, summing to 83 s.", "Our DFT code, r²SCAN+rVV10 single point with density of states (12 atoms, 54 k-points, 432-point k-mesh for the density of states): 33 s on 16 vCPUs (Intel Xeon).", "Our DFT code, r²SCAN+rVV10+SOC single point with density of states (12 atoms, 54 k-points, 432-point k-mesh for the density of states): 3.9 min on 16 vCPUs (Intel Xeon).", "Our DFT code, r²SCAN+rVV10+SOC single point with band energies, 2 runs (12 atoms, 54 k-points): 21 s (with a search for the band edges over many further k-points) and 27 s (bands at 15 k-points) on 16 vCPUs.", "Together these used 2.0 vCPU-hours."]}}